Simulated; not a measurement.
{"formula": "TiV2MoO6", "space_group": "R3", "property": "magnetic ordering temperature, exchange couplings and magnons", "method": {"name": "r²SCAN linear response, with a classical Monte Carlo", "program": "Our DFT code and UppASD 6.0.2"}, "notes": ["The spins are turned slightly, with all the electrons free to relax, and the energy is mapped on E = −Σ J e·e over pairs of unit vectors, so a positive J favours parallel spins.", "The response leaves out the U with which the crystal was relaxed.", "The Curie–Weiss temperature is much rougher than an ordering temperature, and can have the wrong sign where couplings compete.", "A coupling's neighbours are the number of such pairs that an atom of its first site has, on average.", "An element's sites are numbered as they come in the structure.", "The remaining notes are on the crystal's structure and ground state.", "In r²SCAN+U, our DFT code puts Mo₂O₃, of which our lists have no measured sample, 0.2 eV per Mo below a mixture of Mo and MoO₂, with the metal at its fitted energy. VASP, whose U acts on other orbitals, puts it 0.1 eV above. So the energy of a reaction in which trivalent Mo changes its valence is unsure by a few tenths of an eV per Mo, which can bear on the energy above the hull.", "The gap in r²SCAN+U may be too narrow, but a U on Mo or W can also open a gap in a crystal that is really a metal.", "r²SCAN+U can choose the wrong magnetic order, or give one to a crystal that really has none."], "caution": "Some of these results are doubtful; see the notes after them.", "structure": {"cell": {"a": 5.093, "c": 14.347}, "sites": [["Ti", "3a", 0, 0, 0], ["V", "3a", 0, 0, 0.1951], ["V", "3a", 0, 0, 0.6988], ["Mo", "3a", 0, 0, 0.5029], ["O", "9b", -0.0076, 0.6917, 0.095], ["O", "9b", 0.0157, 0.3219, 0.6038]], "relaxed_in": "r²SCAN+U (U = 1.4 eV on Ti, 1 eV on V and 2.7 eV on Mo)", "starting_structure": "a calculated one from the Alexandria database"}, "values": {"neel_temperature_K": 572, "mean_field_temperature_K": 1260, "curie_weiss_temperature_K": -1020, "model_keeps_the_order": true, "magnon_bandwidth_meV": 283, "fastest_magnon_speed_km_per_s": 7.3, "mean_spins_with_what_they_induce_μB": {"V1": 2.31, "V2": 2.02, "Mo": 2.36}, "chief_couplings": [{"pair": "V2–Mo", "distance_Å": 2.81, "neighbours": 1, "spins": "opposed", "J_meV": -2.9}, {"pair": "V2–Mo", "distance_Å": 3.54, "neighbours": 3, "spins": "parallel", "J_meV": 7.5}, {"pair": "V1–Mo", "distance_Å": 2.96, "neighbours": 3, "spins": "opposed", "J_meV": -113.2}, {"pair": "V1–V2", "distance_Å": 3.76, "neighbours": 3, "spins": "opposed", "J_meV": -1.3}, {"pair": "V1–V2", "distance_Å": 3.82, "neighbours": 3, "spins": "parallel", "J_meV": -3.0}, {"pair": "V1–V1", "distance_Å": 5.09, "neighbours": 6, "spins": "parallel", "J_meV": -3.1}, {"pair": "Mo–Mo", "distance_Å": 5.09, "neighbours": 6, "spins": "parallel", "J_meV": -5.0}]}, "ground_state": {"method": "r²SCAN+U", "program": "our DFT code", "energy_above_hull_meV_per_atom": 12, "magnetic_order": "antiferromagnetic"}, "notes_on_the_results": {"notes": ["In this calculation it is an insulator.", "All of one atom's couplings add up to: V1 +321, V2 +20.8, Mo +347 meV. In such a sum each counts as positive where it favours this order. The model fades them out between 7 and 14 Å, and each sum is of the faded ones, though the chief couplings are given whole. In the model, parallel spins lie 235 meV per spin above this order, with the structure held.", "This order isn't quite stable in the model, but cooling it in UppASD finds nothing that is lower by a thousandth of its energy.", "Near its ordering temperature its more weakly coupled spins have lost most of their order, which loosens the ties among the rest. So that temperature is from a second Monte Carlo, on a larger sample that is shaped for the stiffness left there. It is only an estimate, and may be the temperature at which the order spreads across one of that sample's layers. In one direction its order has next to no stiffness, since its layers or chains are hardly coupled or since couplings cancel, and a lone layer or chain of such spins never quite orders. So the Monte Carlo's figure is only an estimate: the temperature at which the order spreads across the finite sample that was simulated, or across one of its layers. Whether and where the real crystal orders would depend on its anisotropy and on quantum fluctuations, which are left out.", "The magnons are from linear spin-wave theory without anisotropy. The long waves' speed in the slowest direction couldn't be settled.", "The response is on a k-mesh of 196 points, with a smearing of 0.05 eV.", "Moments on 4d and 5d elements, here Mo, often shrink when they're turned far, which this model leaves out.", "With the same couplings, quantum spins that all had one S would have mean-field and Curie–Weiss temperatures (S + 1)/S times as large as these classical ones. But the model's moments differ in size, and if the real spins do too, no such factor holds.", "The remaining notes are on the crystal's structure and ground state.", "The lowest calculated mixture of competing phases rests on the fitted energy of Mo, with which that metal's compounds are usually off by 0.1 eV for each of its atoms, and seldom by over 0.3. Alloys and other metal-rich compounds of Mo are left out in r²SCAN+U, and one of them might lower the mixture."]}, "run_times": {"this_property": ["Our DFT code, r²SCAN single point (20 atoms, 81 k-points, spin-polarised, light settings): 47 s on 4 vCPUs (AMD EPYC).", "Our DFT code, r²SCAN single point with exchange couplings (20 atoms, 196 k-points, spin-polarised): 6.8 min on 16 vCPUs (Intel Xeon).", "UppASD, classical Heisenberg Monte Carlo temperature scan with the model's ground state and spin waves (6 spins and 954 couplings per cell, supercells of some thousands of spins): 6.9 min on 2 vCPUs (AMD EPYC).", "UppASD, classical Heisenberg Monte Carlo temperature scan on a larger sample (a supercell of some tens of thousands of spins): 13 min on 4 vCPUs (Intel Xeon).", "Together these used 3.0 vCPU-hours."]}}